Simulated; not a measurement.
{"formula": "La2Mn12GaGe11", "space_group": "Cm", "property": "relaxed structure and formation energy", "method": {"name": "r²SCAN", "program": "dft", "known_error": "On magnetic metals in our tests, it missed measured formation enthalpies by 0.08 eV per atom and volumes by 2% on average. Its competing phases and elements may have used any of our builds. Put on one zero, their energies agreed within 0.13 meV per atom in nine of ten, but about one magnetic run in fifty ended in another state."}, "notes": ["The hull is built from a list of measured and predicted phases of these elements, in the same method. Most of those were relaxed by a learned potential and then loosely by DFT, which in a few left the potential's cell as it was.", "In our tests the cohesive energies of 22 transition metals missed by 0.4 eV per atom on average, and a compound carries its elements' errors in proportion.", "The states at the Fermi level are averaged over about 0.1 eV.", "A label such as La1 counts that element's sites, in the structure's order.", "r²SCAN can give a metal moments that are too large, or that the real one lacks, and can choose the wrong order.", "r²SCAN's large moments on Mn made several metals' volumes over 5% too large in our tests."], "values": {"formation_energy_eV_per_atom": -0.246, "energy_above_hull_meV_per_atom": 106, "cohesive_energy_eV_per_atom": 3.79, "band_gap_eV": 0.0, "states_at_fermi_level_per_eV_per_atom": 0.35, "unenhanced_sommerfeld_coefficient_mJ_per_K2_per_mol_of_atoms": 0.81, "density_g_per_cm3": 6.93, "volume_Å3_per_atom": 16.65, "magnetic_order": "antiferromagnetic", "kind_of_order_is_decided_in_this_method": true, "net_moment_μB_per_formula_unit": 0.0, "dimensions_of_bonding": 3, "is_polar": true, "nearest_neighbours_Å": {"Ga–Ge": 2.43, "Ge–Ge": 2.44, "Mn–Ge": 2.56, "La–Ge": 2.88}, "neighbours": {"La1": "8 Ge at 2.88 to 3.22 Å and 12 Mn at 3.43 to 3.53 Å", "La2": "7 Ge at 2.89 to 3.22 Å, 1 Ga at 2.92 Å and 12 Mn at 3.42 to 3.51 Å", "Mn1, Mn2, Mn3, Mn5 and Mn7": "6 Ge at 2.56 to 2.91 Å, 4 Mn at 2.74 to 2.77 Å and 2 La at 3.43 to 3.53 Å", "Mn4": "4 Ge (1 at 2.57, 1 at 2.60 and 2 at 2.64 Å), 4 Mn (2 at 2.74 and 2 at 2.77 Å), 2 Ga at 2.88 Å and 2 La at 3.48 Å", "Mn6": "6 Ge at 2.56 to 2.90 Å, 4 Mn (1 at 2.75, 1 at 2.76 and 2 at 2.77 Å) and 2 La at 3.44 and 3.45 Å", "Mn8": "4 Ge at 2.56 to 2.60 Å, 4 Mn (1 at 2.74, 2 at 2.76 and 1 at 2.77 Å), 2 Ga at 2.89 and 2.91 Å and 2 La at 3.42 Å", "Ga": "5 Ge (1 at 2.43 and 4 at 3.24 to 3.41 Å), 6 Mn (2 at 2.88, 2 at 2.89 and 2 at 2.91 Å) and 1 La at 2.92 Å", "Ge1 and Ge2": "1 Ge at 2.44 Å, 6 Mn at 2.84 to 2.91 Å and 1 La at 2.88 to 2.89 Å", "Ge3": "1 Ga at 2.43 Å, 6 Mn (2 at 2.83, 2 at 2.85 and 2 at 2.90 Å) and 1 La at 2.88 Å", "Ge4": "6 Mn (2 at 2.56, 2 at 2.58 and 2 at 2.60 Å), 2 Ge at 3.09 Å and 1 Ga at 3.24 Å", "Ge5, Ge10 and Ge11": "6 Mn at 2.56 to 2.60 Å", "Ge6 and Ge9": "6 Mn at 2.59 to 2.65 Å, 3 Ge at 3.12 to 3.22 Å and 3 La at 3.16 to 3.22 Å", "Ge7": "6 Mn at 2.61 to 2.68 Å, 1 Ge at 3.11 Å and 3 La (2 at 3.18 and 1 at 3.19 Å)", "Ge8": "6 Mn at 2.61 to 2.68 Å, 3 Ge (1 at 3.11 and 2 at 3.22 Å) and 3 La (2 at 3.17 and 1 at 3.22 Å)"}, "lowest_mixture_of_other_formulas": [{"formula": "Mn5Ge3", "space_group": "P6_3/mcm", "share_of_atoms": 0.431, "formation_energy_eV_per_atom": -0.193, "structure_is_from": "the Materials Project"}, {"formula": "LaMn2Ge2", "space_group": "I4/mmm", "share_of_atoms": 0.385, "formation_energy_eV_per_atom": -0.653, "structure_is_from": "the Materials Project"}, {"formula": "Ge", "share_of_atoms": 0.108}, {"formula": "MnGa", "space_group": "P4/mmm", "share_of_atoms": 0.077, "formation_energy_eV_per_atom": -0.236, "structure_is_from": "the Materials Project"}], "energy_above_that_mixture_meV_per_atom": 106}, "structure": {"cell": {"a": 9.53, "b": 5.528, "c": 16.438, "beta": 90.06}, "sites": [["La", "2a", 0, 0, 0], ["La", "2a", 0.001, 0, 0.4992], ["Mn", "2a", 0.4985, 0, 0.1299], ["Mn", "2a", 0.498, 0, 0.8667], ["Mn", "2a", 0.4989, 0, 0.3678], ["Mn", "2a", 0.499, 0, 0.6274], ["Mn", "4b", 0.2497, 0.2496, 0.1244], ["Mn", "4b", 0.2502, 0.2499, 0.3731], ["Mn", "4b", 0.25, 0.25, 0.873], ["Mn", "4b", 0.2513, 0.2501, 0.6221], ["Ga", "2a", 0.0026, 0, 0.6768], ["Ge", "2a", 0.0035, 0, 0.1751], ["Ge", "2a", 0.0037, 0, 0.3237], ["Ge", "2a", 0.0042, 0, 0.8245], ["Ge", "2a", 0.3205, 0, 0.7466], ["Ge", "2a", 0.3221, 0, 0.2488], ["Ge", "2a", 0.3352, 0, 0.4979], ["Ge", "2a", 0.3351, 0, 0.9992], ["Ge", "2a", 0.6619, 0, 0.9993], ["Ge", "2a", 0.6628, 0, 0.4982], ["Ge", "2a", 0.6752, 0, 0.2488], ["Ge", "2a", 0.6751, 0, 0.7462]], "relaxed_in": "r²SCAN", "before_relaxation": {"source": "a guess, made by putting other elements into another crystal's structure, and relaxing or resizing it with learned potentials", "space_group": "P6mm", "cell": {"a": 5.416, "c": 16.814}, "sites": [["La", "1a", 0, 0, 0], ["La", "1a", 0, 0, 0.4996], ["Mn", "3c", 0.5, 0, 0.1186], ["Mn", "3c", 0.5, 0, 0.3657], ["Mn", "3c", 0.5, 0, 0.6209], ["Mn", "3c", 0.5, 0, 0.8605], ["Ga", "1a", 0, 0, 0.1799], ["Ge", "1a", 0, 0, 0.3283], ["Ge", "1a", 0, 0, 0.671], ["Ge", "1a", 0, 0, 0.8205], ["Ge", "2b", "1/3", "2/3", 0.242], ["Ge", "2b", "1/3", "2/3", 0.4917], ["Ge", "2b", "1/3", "2/3", 0.7416], ["Ge", "2b", "1/3", "2/3", 0.9854]]}}, "notes_on_the_results": {"notes": ["DFT reaches this structure both by itself and after a learned potential has taken the relaxation's first steps. No distortion of lower symmetry was looked for, except any that an order of spins or orbitals brings, so the crystal may be unstable against one.", "The crystal's structure is within 0.1 Å of space group Cmm2.", "The crystal's relaxation began in space group P6mm with 26 atoms in the primitive cell, and didn't keep that symmetry.", "The formation energy is relative to double hcp La, antiferromagnetic δ-Mn (lower in r²SCAN than its usual form), α-Ga and diamond Ge.", "Another structure of this formula, one built by analogy with a form of Tm₂Mn₁₂GaGe₁₁, in space group Cm, lies 6 meV per atom above the crystal."]}, "run_times": {"relaxation_and_ground_state": ["The learned potential PET-OMat, first guess at the structure, which DFT may not use (26 atoms): 10 s on 4 vCPUs (AMD EPYC).", "r²SCAN single point, 2 runs (26 atoms, 50 k-points, spin-polarised): 99 s to 1.9 min each on 4 vCPUs (Intel Xeon).", "r²SCAN single point, 32 runs (spin-polarised): from 26 s (26 atoms, 147 k-points, light settings) to 4.7 min (52 atoms, 135 k-points) on 16 vCPUs (Intel Xeon), summing to 42 min.", "r²SCAN relaxation, 6 runs (spin-polarised): from 52 s (26 atoms, 147 k-points, 2 steps) to 6.4 min (52 atoms, 48 k-points, 7 steps) on 16 vCPUs (Intel Xeon), summing to 17 min.", "r²SCAN single point with band energies (52 atoms, 135 k-points, bands at 108 k-points, spin-polarised): 9.8 min on 16 vCPUs (Intel Xeon).", "Together these used 18 vCPU-hours."]}}